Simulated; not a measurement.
{"formula": "C14H8N2O8", "space_group": "P-1", "property": "Bader charges", "method": {"name": "r²SCAN+rVV10, with Bader's analysis of the density", "program": "our DFT code", "known_error": "In our tests on over 100 crystals, our DFT code's and VASP's mean charges of an element differed by 0.01 e in the median, and by about 0.3 e at most, in perchlorates, where our DFT code's match a calculation with all the electrons."}, "notes": ["Sites are numbered by element in the order of the structure's list, and are given only where an element's atoms differ by 0.05 e or more.", "A Bader charge is not an oxidation state: in a salt it's usually smaller, and in an alloy it also counts how the atoms share the space.", "Our own script averages the atoms' charges, and gives any maximum of the density on a bond between two like atoms of a non-metal or metalloid to those atoms.", "The remaining notes are on the crystal's structure and ground state.", "In a crystal of molecules, the gap in r²SCAN+rVV10 was typically 35 to 45% narrower than by G₀W₀ in our tests."], "values": {"mean_charges_e": {"C": 0.72, "H": 0.27, "O": -1.21, "N": -1.28}, "charges_of_unlike_sites_e": {"C1": -0.02, "C2": 1.51, "C3": 0.02, "C4": -0.03, "C5": 1.72, "C6": 1.5, "C7": 0.36, "H1": 0.66, "H2": 0.16, "H3": 0.13, "H4": 0.12, "O1": -1.19, "O2": -1.24, "O3": -1.22, "O4": -1.2}, "mean_basin_volumes_Å3": {"C": 7.7, "H": 4.6, "O": 17.3, "N": 11.3}}, "structure": {"cell": {"a": 5.089, "b": 5.082, "c": 12.203, "alpha": 90.08, "beta": 98.58, "gamma": 96.98}, "sites": [["C", "2i", 0.0185, 0.1015, 0.3982], ["C", "2i", 0.0792, 0.1665, 0.2853], ["C", "2i", 0.1523, 0.7882, 0.5414], ["C", "2i", 0.1649, 0.8974, 0.4378], ["C", "2i", 0.1913, 0.7929, 0.0816], ["C", "2i", 0.3231, 0.8287, 0.3511], ["C", "2i", 0.3698, 0.9912, 0.1612], ["H", "2i", 0.2112, 0.5232, 0.9734], ["H", "2i", 0.2676, 0.6309, 0.5727], ["H", "2i", 0.375, 0.1868, 0.1241], ["H", "2i", 0.4279, 0.0636, 0.8248], ["O", "2i", 0.0125, 0.6751, 0.7787], ["O", "2i", 0.0515, 0.2453, 0.9207], ["O", "2i", 0.3271, 0.6717, 0.0188], ["O", "2i", 0.4724, 0.6599, 0.3519], ["N", "2i", 0.2684, 1.0024, 0.2649]], "relaxed_in": "r²SCAN+rVV10", "starting_structure": "a measured one from the Crystallography Open Database"}, "ground_state": {"method": "r²SCAN+rVV10", "program": "our DFT code", "energy_above_hull_meV_per_atom": 184, "magnetic_order": "none"}, "notes_on_the_results": {"notes": ["The remaining notes are on the crystal's structure and ground state.", "Its volume ends 6% smaller than in the measured structure from which it began. The calculation leaves out thermal and zero-point expansion."]}, "run_times": {"this_property": ["Our DFT code, r²SCAN+rVV10 single point with Bader charges (32 atoms, 144 k-points): 39 s on 16 vCPUs (Intel Xeon)."]}}